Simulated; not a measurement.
{"formula": "WPd7Pt4", "space_group": "P-1", "property": "orbital make-up of the electronic states", "method": {"name": "r²SCAN, with Löwdin's projections of the states", "program": "our DFT code", "known_error": "In our tests on 61 crystals, our DFT code and VASP agreed within 0.05 eV on a centre and 1 point on a share nine times in ten, but another choice of orbitals often changes a share by 10 to 60% of itself, and typically moves a centre by 0.1 eV, or by 0.3 for an early metal's d and 0.7 for a metal's p."}, "notes": ["Our DFT code projects the states on free atoms' orbitals, made orthogonal by Löwdin's method, and our own script averages over energy, so counts and shares are approximate.", "A shell's centre is the mean energy of the middle 80% of its filled states, over all its element's atoms, and its marks are the means around their 10% and 90% points. Its count includes its share of the bonds, so a formally empty shell has one too.", "Energies are from the Fermi level, and states are counted down to −12 eV, or −17 for W 5d. A shell may have gaps between its marks, so its centre is a mean and needn't be a level. Weight in a distant band can pull a mark far out, and the centre too.", "Densities of states are of both spins, and are converged to about 5%, except beside narrow peaks and in dips. Those at the Fermi level are averaged over about 0.1 eV, so beside a steep edge they take in its tail.", "The rest of the states lies in shells that aren't named, such as most elements' outer s, or in no orbital, as between the atoms. Most metals' empty p shells aren't projected on, so their neighbours' counts and shares take in part of that weight.", "These states are calculated without spin–orbit coupling, which would split Pt 5d and W 5d."], "structure": {"cell": {"a": 4.769, "b": 5.583, "c": 7.305, "alpha": 101.19, "beta": 108.7, "gamma": 90.21}, "sites": [["W", "1a", 0, 0, 0], ["Pd", "1c", 0, 0.5, 0], ["Pd", "2i", -0.0001, 0.1689, 0.6716], ["Pd", "2i", 0.4926, 0.4176, 0.6642], ["Pd", "2i", 0.4971, 0.2458, 0.9998], ["Pt", "2i", 0.0035, 0.6777, 0.6777], ["Pt", "2i", 0.4888, 0.0803, 0.3268]], "relaxed_in": "r²SCAN", "starting_structure": "a calculated one from the Alexandria database"}, "values": {"filled_shells": {"W 5d": {"electrons_per_atom": 4.6, "centre_eV": -3.73, "lower_mark_eV": -5.9, "upper_mark_eV": -0.9}, "Pd 4d": {"electrons_per_atom": 9.2, "centre_eV": -2.93, "lower_mark_eV": -5.3, "upper_mark_eV": -0.7}, "Pt 5d": {"electrons_per_atom": 8.9, "centre_eV": -3.33, "lower_mark_eV": -5.6, "upper_mark_eV": -0.7}}, "states_at_the_fermi_level_per_eV_per_atom": 0.92, "mean_states_per_eV_per_atom_in_ranges_from_the_fermi_level": {"−1.5 to 0 eV": 1.3, "−0.3 to 0 eV": 1.31, "0 to 0.3 eV": 0.69, "0 to 1.5 eV": 0.64}, "shares_at_the_fermi_level_percent": {"Pd 4d": 46, "Pt 5d": 39, "W 5d": 7, "the rest": 8}, "states_at_the_fermi_level_per_eV_per_atom_of_its_element": {"W 5d": 0.8, "Pd 4d": 0.72, "Pt 5d": 1.07}}, "ground_state": {"method": "r²SCAN", "program": "our DFT code", "energy_above_hull_meV_per_atom": 32, "magnetic_order": "none"}, "notes_on_the_results": {"notes": ["Within 1.5 eV of the Fermi level the density of states, per eV and atom and averaged over about 0.1 eV, is highest (1.54) at the lower end of that range. Within 1.5 eV of the Fermi level it is lowest (0.38) at the upper end of that range."]}, "run_times": {"this_property": ["Our DFT code, r²SCAN single point with density of states (12 atoms, 336 k-points, 1,800-point k-mesh for the density of states): 97 s on 16 vCPUs (AMD EPYC)."]}}